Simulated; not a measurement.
{"material": "amorphous Hf₀.₇Al₀.₃O₁.₈₅ on GaAs", "family": "amorphous insulators on silicon, germanium and other cubic channels", "design": {"channel": "GaAs", "host": "Hf", "guest": "Al", "share": 0.3, "nitrogen": 0}, "what": "one periodic stack of amorphous Hf₀.₇Al₀.₃O₁.₈₅ and GaAs(001), with two interfaces", "formula": "Al14Ga48Hf33As40O99", "method": "A stack is periodic, with two abrupt interfaces on GaAs(001), and has no native oxide, interlayer, hydrogen or fixed charge. Both of the channel's faces end in Ga. The insulator has just enough extra anions to take the electrons of the faces' cut bonds. The insulator was melted and quenched between the faces by the learned potential PET-MAD, with every mass set to 25 u, under restraints that keep the channel whole, its back bonds free of anions, the anions apart and the film unpolarised. Then r²SCAN relaxed it for up to about eight steps at one k-point, with the channel's inner planes held, and lined up the two sides by the potentials at their atoms. The insulator's edges are medians over 6 cells of the glass alone, which PET-MAD quenched and r²SCAN relaxed. They are from PBE0 with 1/ε∞ of exact exchange, in one snapshot of PET-MAD's zero-point and 300 K vibrations. The channel's edges are HSE06's at r²SCAN's lattice, with the valence edge raised as spin–orbit coupling raises r²SCAN's. The code is our DFT code, but for the channel's lattice and spin–orbit shift and the glass's ε∞, which are VASP's.", "check_against_measurements": {"summary": "This method failed its check, against internal photoemission from one group on 12 channels and photoemission from seven groups on silicon. Between channels, a change in the insulator's conduction edge over the channel's valence edge was 0.68 eV off (root mean square), where 0.5 was allowed and predicting no change gives 0.70. A change of insulator was 0.69 eV off for electrons, against 0.64, and 0.87 for holes, against 0.92. Without silica, both were about twice as far off as predicting no change. Against internal photoemission, the conduction edges of insulators other than silica lay 0.5 eV too low on silicon, on average, and 0.5 eV too high on germanium. Barriers for holes were 0.7 eV too high on average, and Al₂O₃'s and HfO₂'s on silicon 0.9 to 2.3 eV too high. Nine of the alloy channels weren't compared, SiGe among them. The channel's gap, which the barrier for electrons subtracts, is unchecked, as are the density, the permittivity and the bonds.", "properties": {}}, "caveats": ["The potential feels no long-range field, and it sets where the ions near the interface end up, and so the interface's dipole. Melting eight pairs again in r²SCAN moved their mean barriers by up to 0.7 eV, and the standard errors leave that out.", "A stack has a gap if r²SCAN gives it over 0.3 eV at its one k-point. The others are averaged in, and the mean is unsound if they are the majority.", "By our own rule, a cell is partly crystallised if its cations' strongest Bragg peak is over half a perfect crystal's. Glassy ones have 0.15 to 0.4 of it, and some lie between.", "The hybrid's gaps of these glasses can miss those of real films by about 2 eV either way. Silica's is 9.9 eV against a measured 8.9 (Afanas'ev and Stesmans, 2000)."], "this_stack": {"electron_barrier_ev": 2.09, "hole_barrier_ev": 3.053, "r2scan_gap_at_one_k_point_ev": 1.762}, "mean_of_all_stacks": {"electron_barrier_ev": 2.149, "hole_barrier_ev": 2.997, "percent_with_a_gap": 100.0}, "partly_crystallised": false, "strongest_bragg_peak_of_the_cations": 0.192, "mean_atom_of_the_channel_faces": {"bonds_to_insulator_anions": 2.062, "bonds_to_insulator_cations": 0.188, "bonds_along_the_face": 0.0, "share_with_under_four_bonds": 0.062}, "largest_force_left_ev_angstrom": 0.036, "quench_ps": 13.8, "structure_from_learned_potential": {"lattice_angstrom": [[11.336, 0.0, 0.0], [0.0, 11.336, 0.0], [0.0, 0.0, 30.754]], "sites_fractional": [["Ga", 0.9776, 0.9782, 0.4627], ["Ga", 0.2714, 0.2767, 0.4644], ["Ga", 0.0085, 0.526, 0.4578], ["Ga", 0.2506, 0.7397, 0.4555], ["Ga", 0.4991, 0.033, 0.4728], ["Ga", 0.789, 0.2807, 0.4476], ["Ga", 0.4714, 0.4977, 0.4681], ["Ga", 0.7655, 0.7827, 0.4599], ["As", 0.127, 0.3795, 0.418], ["As", 0.371, 0.1286, 0.4181], ["As", 0.1263, 0.8786, 0.4158], ["As", 0.3815, 0.6216, 0.412], ["As", 0.6215, 0.3875, 0.4201], ["As", 0.8781, 0.1174, 0.4122], ["As", 0.6182, 0.8922, 0.4184], ["As", 0.8703, 0.6356, 0.4141], ["Ga", 0.0044, 0.251, 0.3694], ["Ga", 0.2502, 0.0018, 0.3697], ["Ga", 0.0038, 0.7535, 0.3688], ["Ga", 0.2502, 0.4987, 0.3682], ["Ga", 0.5021, 0.2513, 0.3712], ["Ga", 0.7457, 0.9994, 0.368], ["Ga", 0.5068, 0.7572, 0.3697], ["Ga", 0.7497, 0.5036, 0.3694], ["As", 0.125, 0.125, 0.3225], ["As", 0.375, 0.375, 0.3225], ["As", 0.125, 0.625, 0.3225], ["As", 0.375, 0.875, 0.3225], ["As", 0.625, 0.125, 0.3225], ["As", 0.875, 0.375, 0.3225], ["As", 0.625, 0.625, 0.3225], ["As", 0.875, 0.875, 0.3225], ["Ga", 0.0, 0.0, 0.2765], ["Ga", 0.25, 0.25, 0.2765], ["Ga", 0.0, 0.5, 0.2765], ["Ga", 0.25, 0.75, 0.2765], ["Ga", 0.5, 0.0, 0.2765], ["Ga", 0.75, 0.25, 0.2765], ["Ga", 0.5, 0.5, 0.2765], ["Ga", 0.75, 0.75, 0.2765], ["As", 0.125, 0.375, 0.2304], ["As", 0.375, 0.125, 0.2304], ["As", 0.125, 0.875, 0.2304], ["As", 0.375, 0.625, 0.2304], ["As", 0.625, 0.375, 0.2304], ["As", 0.875, 0.125, 0.2304], ["As", 0.625, 0.875, 0.2304], ["As", 0.875, 0.625, 0.2304], ["Ga", 0.0, 0.25, 0.1843], ["Ga", 0.25, 0.0, 0.1843], ["Ga", 0.0, 0.75, 0.1843], ["Ga", 0.25, 0.5, 0.1843], ["Ga", 0.5, 0.25, 0.1843], ["Ga", 0.75, 0.0, 0.1843], ["Ga", 0.5, 0.75, 0.1843], ["Ga", 0.75, 0.5, 0.1843], ["As", 0.125, 0.125, 0.1382], ["As", 0.375, 0.375, 0.1382], ["As", 0.125, 0.625, 0.1382], ["As", 0.375, 0.875, 0.1382], ["As", 0.625, 0.125, 0.1382], ["As", 0.875, 0.375, 0.1382], ["As", 0.625, 0.625, 0.1382], ["As", 0.875, 0.875, 0.1382], ["Ga", 0.0061, 0.994, 0.0924], ["Ga", 0.2609, 0.2419, 0.0931], ["Ga", 0.9984, 0.4974, 0.0901], ["Ga", 0.2554, 0.7477, 0.092], ["Ga", 0.5017, 0.9957, 0.0907], ["Ga", 0.7526, 0.2546, 0.0928], ["Ga", 0.4984, 0.503, 0.0908], ["Ga", 0.7519, 0.7454, 0.0905], ["As", 0.1405, 0.3703, 0.0499], ["As", 0.3815, 0.1238, 0.0425], ["As", 0.1316, 0.8659, 0.0451], ["As", 0.3911, 0.6432, 0.0418], ["As", 0.6313, 0.3844, 0.0449], ["As", 0.8922, 0.136, 0.0495], ["As", 0.6159, 0.8593, 0.0461], ["As", 0.8737, 0.6211, 0.04], ["Ga", 0.0528, 0.2198, 0.0033], ["Ga", 0.2524, 0.9929, 0.9978], ["Ga", 0.0326, 0.7188, 0.9981], ["Ga", 0.253, 0.5165, 0.0075], ["Ga", 0.5447, 0.2282, 0.003], ["Ga", 0.7528, 0.0023, 0.02], ["Ga", 0.4949, 0.7598, 0.9756], ["Ga", 0.716, 0.5302, 0.9926], ["O", 0.2492, 0.9859, 0.5547], ["Hf", 0.8557, 0.4799, 0.6715], ["O", 0.1381, 0.7546, 0.5578], ["Al", 0.6112, 0.6837, 0.9058], ["O", 0.2151, 0.0019, 0.8986], ["O", 0.632, 0.6492, 0.9666], ["Hf", 0.1227, 0.457, 0.9274], ["Hf", 0.6659, 0.3271, 0.5929], ["O", 0.1188, 0.5858, 0.9798], ["O", 0.0816, 0.9352, 0.7009], ["O", 0.1269, 0.7844, 0.8536], ["O", 0.1252, 0.5379, 0.801], ["O", 0.465, 0.5814, 0.6265], ["O", 0.2065, 0.5057, 0.5527], ["O", 0.6558, 0.5307, 0.6849], ["O", 0.3681, 0.8643, 0.7011], ["O", 0.3894, 0.7654, 0.5816], ["O", 0.7146, 0.6078, 0.7913], ["O", 0.1474, 0.1491, 0.8397], ["Hf", 0.9683, 0.5762, 0.7702], ["O", 0.5544, 0.2654, 0.943], ["O", 0.7732, 0.6502, 0.8853], ["O", 0.4701, 0.0665, 0.9077], ["O", 0.9094, 0.7374, 0.5707], ["Hf", 0.4747, 0.8228, 0.8063], ["O", 0.8614, 0.8705, 0.6469], ["O", 0.5868, 0.842, 0.929], ["O", 0.5217, 0.69, 0.7646], ["O", 0.802, 0.9571, 0.9647], ["O", 0.6843, 0.1706, 0.5734], ["Hf", 0.2108, 0.8221, 0.7319], ["O", 0.8574, 0.6344, 0.718], ["Hf", 0.6835, 0.8911, 0.6494], ["Al", 0.1394, 0.3305, 0.7101], ["O", 0.6327, 0.0927, 0.9915], ["O", 0.367, 0.8899, 0.8538], ["Hf", 0.7947, 0.2992, 0.7873], ["O", 0.0918, 0.1733, 0.6993], ["O", 0.9729, 0.5406, 0.5234], ["O", 0.7667, 0.3412, 0.6502], ["O", 0.9675, 0.2127, 0.7807], ["O", 0.0448, 0.9997, 0.6029], ["O", 0.6334, 0.699, 0.5836], ["Hf", 0.1752, 0.966, 0.8352], ["O", 0.2216, 0.5731, 0.8871], ["O", 0.5257, 0.9666, 0.771], ["O", 0.049, 0.744, 0.7507], ["Hf", 0.5279, 0.7633, 0.5349], ["Al", 0.9242, 0.3888, 0.5334], ["O", 0.9786, 0.5542, 0.9061], ["Al", 0.1123, 0.6162, 0.533], ["O", 0.3858, 0.3744, 0.4912], ["O", 0.8109, 0.3708, 0.8699], ["O", 0.6007, 0.9568, 0.6016], ["O", 0.4475, 0.3439, 0.8791], ["Hf", 0.1504, 0.3821, 0.6015], ["O", 0.0208, 0.7107, 0.6607], ["Al", 0.5625, 0.0718, 0.5632], ["O", 0.1262, 0.3471, 0.8762], ["Hf", 0.0402, 0.0681, 0.7521], ["Hf", 0.1381, 0.1149, 0.5506], ["O", 0.1801, 0.1928, 0.6124], ["O", 0.1908, 0.3164, 0.7628], ["Hf", 0.3802, 0.2428, 0.6434], ["O", 0.4695, 0.2051, 0.7046], ["O", 0.3272, 0.0744, 0.6654], ["Hf", 0.8535, 0.0126, 0.8486], ["O", 0.935, 0.4221, 0.8004], ["O", 0.9113, 0.6871, 0.8212], ["Hf", 0.6347, 0.0106, 0.9327], ["O", 0.5394, 0.4384, 0.7492], ["O", 0.0057, 0.8002, 0.9456], ["O", 0.7765, 0.5817, 0.6235], ["O", 0.7483, 0.4468, 0.9418], ["O", 0.7889, 0.4317, 0.5579], ["Al", 0.417, 0.264, 0.54], ["O", 0.0062, 0.9788, 0.8133], ["Hf", 0.7168, 0.0107, 0.7568], ["Al", 0.1177, 0.5826, 0.6691], ["O", 0.5817, 0.5239, 0.8823], ["O", 0.3403, 0.798, 0.5011], ["O", 0.2967, 0.454, 0.9522], ["Hf", 0.0256, 0.8207, 0.6076], ["Hf", 0.4537, 0.028, 0.7108], ["O", 0.6407, 0.3607, 0.8208], ["Hf", 0.0875, 0.3211, 0.812], ["O", 0.2354, 0.3547, 0.6664], ["O", 0.2852, 0.2125, 0.9309], ["Hf", 0.977, 0.7236, 0.8812], ["O", 0.0491, 0.4783, 0.7131], ["Hf", 0.5572, 0.518, 0.8041], ["O", 0.3947, 0.5693, 0.8318], ["Al", 0.2723, 0.8379, 0.5512], ["Hf", 0.334, 0.7265, 0.6467], ["Hf", 0.1558, 0.0457, 0.6516], ["O", 0.0486, 0.3029, 0.9511], ["O", 0.4447, 0.1627, 0.5883], ["O", 0.2637, 0.215, 0.5207], ["O", 0.6205, 0.0064, 0.6933], ["Hf", 0.6674, 0.6659, 0.7279], ["O", 0.4684, 0.5946, 0.5186], ["O", 0.5951, 0.7456, 0.6684], ["Al", 0.8334, 0.5035, 0.8981], ["O", 0.8863, 0.9936, 0.7343], ["Al", 0.7517, 0.7289, 0.8297], ["O", 0.208, 0.8521, 0.6342], ["O", 0.5403, 0.3324, 0.6438], ["O", 0.5936, 0.7461, 0.8479], ["O", 0.4463, 0.6673, 0.9239], ["Al", 0.4257, 0.2193, 0.9129], ["O", 0.7278, 0.0836, 0.8887], ["O", 0.975, 0.0564, 0.9024], ["O", 0.3005, 0.7727, 0.7868], ["O", 0.7948, 0.399, 0.7316], ["O", 0.7549, 0.8894, 0.8107], ["O", 0.6927, 0.7026, 0.5064], ["O", 0.5383, 0.9391, 0.5215], ["Hf", 0.2314, 0.6474, 0.8275], ["O", 0.5152, 0.1574, 0.5116], ["O", 0.0328, 0.3071, 0.5602], ["O", 0.2059, 0.9889, 0.7694], ["O", 0.0207, 0.4742, 0.6343], ["O", 0.1238, 0.0873, 0.9768], ["Hf", 0.131, 0.1685, 0.9083], ["O", 0.2338, 0.5884, 0.6272], ["O", 0.8743, 0.8751, 0.4847], ["O", 0.3578, 0.8984, 0.9626], ["Al", 0.9282, 0.9347, 0.9343], ["Al", 0.6177, 0.6166, 0.6353], ["O", 0.3308, 0.3549, 0.5898], ["O", 0.1356, 0.6339, 0.4769], ["Hf", 0.3899, 0.5158, 0.5727], ["Hf", 0.3925, 0.5154, 0.8986], ["O", 0.7438, 0.8295, 0.7248], ["Hf", 0.9237, 0.8151, 0.7071], ["O", 0.897, 0.3596, 0.4788], ["O", 0.868, 0.8616, 0.8858], ["Hf", 0.6415, 0.3578, 0.8901], ["O", 0.7738, 0.1199, 0.8061], ["O", 0.0367, 0.0745, 0.5032], ["O", 0.2335, 0.6682, 0.7004], ["Hf", 0.79, 0.6245, 0.5581], ["Al", 0.3612, 0.9509, 0.9075], ["O", 0.5248, 0.3907, 0.5582], ["Hf", 0.6214, 0.3359, 0.7042], ["O", 0.694, 0.1986, 0.74]]}, "structure_after_r2scan": {"lattice_angstrom": [[11.336, 0.0, 0.0], [0.0, 11.336, 0.0], [0.0, 0.0, 30.754]], "sites_fractional": [["Ga", 0.9707, 0.9788, 0.4617], ["Ga", 0.2641, 0.2723, 0.4638], ["Ga", 0.998, 0.5207, 0.457], ["Ga", 0.242, 0.7353, 0.4558], ["Ga", 0.4924, 0.0302, 0.4723], ["Ga", 0.7841, 0.2795, 0.4466], ["Ga", 0.4651, 0.4929, 0.4685], ["Ga", 0.7584, 0.7811, 0.46], ["As", 0.1227, 0.378, 0.4176], ["As", 0.3657, 0.126, 0.4175], ["As", 0.1218, 0.8775, 0.4162], ["As", 0.3771, 0.6201, 0.4126], ["As", 0.6167, 0.3855, 0.4198], ["As", 0.8741, 0.1176, 0.411], ["As", 0.6134, 0.8922, 0.4183], ["As", 0.8641, 0.6346, 0.4138], ["Ga", 0.003, 0.2501, 0.3691], ["Ga", 0.2471, 0.9983, 0.3695], ["Ga", 0.001, 0.7515, 0.3692], ["Ga", 0.248, 0.4969, 0.3684], ["Ga", 0.4989, 0.2484, 0.3712], ["Ga", 0.7429, 0.9969, 0.3676], ["Ga", 0.5037, 0.7548, 0.3701], ["Ga", 0.747, 0.501, 0.3692], ["As", 0.125, 0.125, 0.3225], ["As", 0.375, 0.375, 0.3225], ["As", 0.125, 0.625, 0.3225], ["As", 0.375, 0.875, 0.3225], ["As", 0.625, 0.125, 0.3225], ["As", 0.875, 0.375, 0.3225], ["As", 0.625, 0.625, 0.3225], ["As", 0.875, 0.875, 0.3225], ["Ga", 0.0, 0.0, 0.2765], ["Ga", 0.25, 0.25, 0.2765], ["Ga", 0.0, 0.5, 0.2765], ["Ga", 0.25, 0.75, 0.2765], ["Ga", 0.5, 0.0, 0.2765], ["Ga", 0.75, 0.25, 0.2765], ["Ga", 0.5, 0.5, 0.2765], ["Ga", 0.75, 0.75, 0.2765], ["As", 0.125, 0.375, 0.2304], ["As", 0.375, 0.125, 0.2304], ["As", 0.125, 0.875, 0.2304], ["As", 0.375, 0.625, 0.2304], ["As", 0.625, 0.375, 0.2304], ["As", 0.875, 0.125, 0.2304], ["As", 0.625, 0.875, 0.2304], ["As", 0.875, 0.625, 0.2304], ["Ga", 0.0, 0.25, 0.1843], ["Ga", 0.25, 0.0, 0.1843], ["Ga", 0.0, 0.75, 0.1843], ["Ga", 0.25, 0.5, 0.1843], ["Ga", 0.5, 0.25, 0.1843], ["Ga", 0.75, 0.0, 0.1843], ["Ga", 0.5, 0.75, 0.1843], ["Ga", 0.75, 0.5, 0.1843], ["As", 0.125, 0.125, 0.1382], ["As", 0.375, 0.375, 0.1382], ["As", 0.125, 0.625, 0.1382], ["As", 0.375, 0.875, 0.1382], ["As", 0.625, 0.125, 0.1382], ["As", 0.875, 0.375, 0.1382], ["As", 0.625, 0.625, 0.1382], ["As", 0.875, 0.875, 0.1382], ["Ga", 0.0043, 0.9947, 0.0925], ["Ga", 0.2584, 0.2439, 0.0931], ["Ga", 0.9969, 0.4984, 0.0902], ["Ga", 0.2541, 0.749, 0.0916], ["Ga", 0.4989, 0.9969, 0.0906], ["Ga", 0.7518, 0.2547, 0.0928], ["Ga", 0.4982, 0.503, 0.0907], ["Ga", 0.7509, 0.7451, 0.0903], ["As", 0.135, 0.3697, 0.0494], ["As", 0.3751, 0.1231, 0.0424], ["As", 0.1269, 0.8663, 0.0448], ["As", 0.3877, 0.6404, 0.0413], ["As", 0.6287, 0.3818, 0.0446], ["As", 0.8878, 0.1339, 0.049], ["As", 0.6126, 0.8584, 0.0459], ["As", 0.8709, 0.6194, 0.0395], ["Ga", 0.045, 0.2193, 0.0028], ["Ga", 0.2436, 0.9943, 0.9968], ["Ga", 0.0286, 0.7189, 0.9977], ["Ga", 0.2471, 0.5147, 0.0071], ["Ga", 0.5366, 0.2271, 0.0031], ["Ga", 0.7462, 0.0033, 0.0188], ["Ga", 0.4995, 0.7501, 0.9778], ["Ga", 0.7151, 0.5235, 0.9918], ["O", 0.2355, 0.9818, 0.5525], ["Hf", 0.8417, 0.4768, 0.6716], ["O", 0.1222, 0.7503, 0.5566], ["Al", 0.6045, 0.6782, 0.906], ["O", 0.2054, 0.003, 0.8971], ["O", 0.6328, 0.6442, 0.9661], ["Hf", 0.1143, 0.4552, 0.9277], ["Hf", 0.6548, 0.3233, 0.5931], ["O", 0.1138, 0.5862, 0.979], ["O", 0.0724, 0.9324, 0.7004], ["O", 0.116, 0.7814, 0.8532], ["O", 0.1162, 0.5383, 0.8003], ["O", 0.4513, 0.579, 0.628], ["O", 0.1961, 0.5025, 0.5517], ["O", 0.6436, 0.5285, 0.6851], ["O", 0.3532, 0.8589, 0.6993], ["O", 0.3766, 0.7585, 0.5817], ["O", 0.7043, 0.6052, 0.7912], ["O", 0.1344, 0.148, 0.8384], ["Hf", 0.958, 0.5759, 0.7702], ["O", 0.5419, 0.2697, 0.9437], ["O", 0.7653, 0.6457, 0.8849], ["O", 0.461, 0.0666, 0.9078], ["O", 0.8906, 0.7374, 0.5708], ["Hf", 0.466, 0.8199, 0.8071], ["O", 0.8507, 0.8715, 0.647], ["O", 0.5794, 0.8372, 0.9296], ["O", 0.5125, 0.6895, 0.7647], ["O", 0.7934, 0.956, 0.9636], ["O", 0.6733, 0.1672, 0.5738], ["Hf", 0.1997, 0.8185, 0.7329], ["O", 0.8456, 0.6327, 0.7179], ["Hf", 0.6724, 0.8912, 0.6496], ["Al", 0.1286, 0.3286, 0.71], ["O", 0.6255, 0.0934, 0.9904], ["O", 0.3583, 0.8861, 0.8544], ["Hf", 0.7847, 0.298, 0.7876], ["O", 0.0814, 0.1715, 0.6991], ["O", 0.9603, 0.5404, 0.5233], ["O", 0.7552, 0.3378, 0.6502], ["O", 0.9568, 0.2108, 0.7804], ["O", 0.0326, 0.9985, 0.6018], ["O", 0.6169, 0.6897, 0.5825], ["Hf", 0.1627, 0.9641, 0.8351], ["O", 0.2135, 0.5688, 0.887], ["O", 0.5128, 0.9636, 0.7713], ["O", 0.037, 0.7434, 0.7502], ["Hf", 0.5134, 0.7593, 0.5343], ["Al", 0.913, 0.3884, 0.5328], ["O", 0.9701, 0.5506, 0.9054], ["Al", 0.1012, 0.6122, 0.5317], ["O", 0.3803, 0.3675, 0.4897], ["O", 0.8021, 0.3666, 0.8675], ["O", 0.5896, 0.9531, 0.6013], ["O", 0.4397, 0.3409, 0.878], ["Hf", 0.1385, 0.381, 0.6013], ["O", 0.0075, 0.7086, 0.6596], ["Al", 0.5512, 0.0684, 0.5629], ["O", 0.1152, 0.3464, 0.8757], ["Hf", 0.0289, 0.0661, 0.7519], ["Hf", 0.1272, 0.1122, 0.5497], ["O", 0.1691, 0.1902, 0.6118], ["O", 0.1807, 0.314, 0.7626], ["Hf", 0.3675, 0.2393, 0.6431], ["O", 0.454, 0.2017, 0.7051], ["O", 0.3148, 0.0702, 0.6646], ["Hf", 0.8415, 0.0099, 0.8482], ["O", 0.9259, 0.4207, 0.7992], ["O", 0.9014, 0.6857, 0.8208], ["Hf", 0.625, 0.0063, 0.9328], ["O", 0.5267, 0.4366, 0.7493], ["O", 0.9976, 0.799, 0.945], ["O", 0.7621, 0.5757, 0.6227], ["O", 0.7416, 0.4404, 0.9402], ["O", 0.7758, 0.4267, 0.5564], ["Al", 0.408, 0.2611, 0.5396], ["O", 0.9951, 0.9767, 0.8123], ["Hf", 0.7044, 0.0098, 0.7565], ["Al", 0.1034, 0.58, 0.6684], ["O", 0.5741, 0.5196, 0.8819], ["O", 0.3287, 0.7917, 0.5024], ["O", 0.2898, 0.4505, 0.9519], ["Hf", 0.0108, 0.819, 0.6066], ["Hf", 0.4378, 0.0263, 0.7119], ["O", 0.6295, 0.3569, 0.8204], ["Hf", 0.0775, 0.3192, 0.8116], ["O", 0.2235, 0.3511, 0.666], ["O", 0.2744, 0.213, 0.9294], ["Hf", 0.9669, 0.7208, 0.8817], ["O", 0.0382, 0.4763, 0.7127], ["Hf", 0.547, 0.5145, 0.8044], ["O", 0.3864, 0.5684, 0.832], ["Al", 0.2579, 0.8328, 0.5528], ["Hf", 0.3201, 0.7233, 0.6469], ["Hf", 0.143, 0.0442, 0.6507], ["O", 0.0382, 0.3019, 0.9506], ["O", 0.4328, 0.1593, 0.5879], ["O", 0.2549, 0.2121, 0.5202], ["O", 0.6033, 0.0038, 0.6931], ["Hf", 0.657, 0.6651, 0.7278], ["O", 0.4562, 0.5891, 0.5187], ["O", 0.5881, 0.7439, 0.6677], ["Al", 0.826, 0.4983, 0.8966], ["O", 0.8748, 0.9933, 0.7337], ["Al", 0.7423, 0.7258, 0.8298], ["O", 0.1957, 0.8479, 0.6302], ["O", 0.5287, 0.3272, 0.6442], ["O", 0.5851, 0.7422, 0.8484], ["O", 0.4426, 0.6602, 0.9255], ["Al", 0.4161, 0.219, 0.9131], ["O", 0.715, 0.0798, 0.888], ["O", 0.9651, 0.0536, 0.9009], ["O", 0.2922, 0.769, 0.7868], ["O", 0.7814, 0.3958, 0.7316], ["O", 0.7435, 0.8864, 0.8105], ["O", 0.6805, 0.7016, 0.5057], ["O", 0.5272, 0.9351, 0.521], ["Hf", 0.2224, 0.6449, 0.8282], ["O", 0.5067, 0.1539, 0.5116], ["O", 0.0222, 0.307, 0.5594], ["O", 0.1968, 0.9866, 0.7692], ["O", 0.0069, 0.472, 0.6337], ["O", 0.1141, 0.0872, 0.9757], ["Hf", 0.12, 0.1687, 0.9075], ["O", 0.2206, 0.5823, 0.6269], ["O", 0.871, 0.8718, 0.4832], ["O", 0.3444, 0.9032, 0.9619], ["Al", 0.9194, 0.9327, 0.9335], ["Al", 0.6047, 0.6136, 0.6352], ["O", 0.3193, 0.3528, 0.59], ["O", 0.1259, 0.628, 0.4756], ["Hf", 0.3775, 0.5139, 0.5737], ["Hf", 0.385, 0.5124, 0.899], ["O", 0.732, 0.8296, 0.7243], ["Hf", 0.9123, 0.8146, 0.7067], ["O", 0.8914, 0.3625, 0.4771], ["O", 0.8586, 0.8588, 0.8852], ["Hf", 0.6327, 0.3529, 0.8898], ["O", 0.7631, 0.1177, 0.8056], ["O", 0.0248, 0.0791, 0.5019], ["O", 0.2168, 0.6669, 0.6995], ["Hf", 0.776, 0.6208, 0.5575], ["Al", 0.3506, 0.9515, 0.9074], ["O", 0.5135, 0.3871, 0.5587], ["Hf", 0.6079, 0.3331, 0.7048], ["O", 0.6814, 0.1952, 0.7396]]}, "definitions": "The barrier for holes is the channel's valence edge less the insulator's, and that for electrons is the insulator's conduction edge less the channel's. By our own rule, the glass's valence edge passes over one filled level for every 20 anions, which in oxides usually puts it 0.2 to 0.7 eV under the highest, and with nitrogen can put it further. Its conduction edge passes over up to as many empty levels that are spread over fewer than ten atoms.", "run_times": ["r²SCAN and HSE06 on the channel's crystal in our DFT code (8 atoms): 46 s on 16 vCPUs (Intel Xeon).", "melt, quench and vibrations of the glass with PET-MAD, 6 runs (114 atoms): 2,317 to 2,909 s each on 4 vCPUs (AMD EPYC).", "r²SCAN relaxation of the glass in our DFT code, 6 runs (114 atoms): 196 to 564 s each on 16 vCPUs (AMD EPYC, Intel Xeon).", "levels of the glass in our DFT code, once with HSE06 and twice with dielectric-dependent PBE0, 6 runs (114 atoms): 466 to 752 s each on 16 vCPUs (AMD EPYC).", "melt and quench of the insulator on the channel with PET-MAD, 10 runs (234 atoms): 671 to 1,952 s each on 16 vCPUs (AMD EPYC, Intel Xeon).", "r²SCAN relaxation of the stack in our DFT code, 10 runs (234 atoms): 262 to 529 s each on 16 vCPUs (AMD EPYC, Intel Xeon)."]}